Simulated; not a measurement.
{"material": "amorphous SiO₂/largely crystalline HfO₂ with an oxide layer of 75% Ti and 25% Ta", "family": "dipole layers between amorphous silica and largely crystalline hafnia", "design": {"dopant": "Ti", "codopant": "Ta", "share": 25}, "added_cations_1e14_per_cm2": {"Ta": 1.81, "Ti": 5.44}, "method": "Learned potentials made this structure. NEP89 quenched the two films, and PET-MAD relaxed them, and then, with every mass set to 25 u, melted the middle of the stack at 5000 K, held it at 3200 K for 4.5 ps, cooled it to 1400 K in 9 ps and then to 100 K, and relaxed it. r²SCAN at 500 eV (PAW, Γ point, dipole correction) then relaxed it for up to 12 steps, towards 0.12 eV/Å. Atoms tagged 0 stayed where the potentials put them, and those tagged 2 moved as one body. The undoped stacks' and crystalline oxides' values were calculated beforehand in the DFT code, with the same PAW files. A threshold shift is the vacuum step of a blank, which is the same stack with a layer of HfO₂, less this stack's.", "check_against_measurements": "This method missed its check: for six elements, differences between mean shifts were 0.32 V off, where 0.25 was allowed and predicting no change gives 0.44. That supports a large change's direction, and not its size. The other quantities are unchecked. Measured with Ti alone, in other stacks: about +0.25 V for 1 nm of its oxide (Maeng et al., Applied Physics Letters 96, 082905, 2010).", "limits": "There is no silicon channel, gate metal or fixed charge, and the layer was put at the interface by hand. The potentials have no explicit long-range electrostatics. PET-MAD's energies favour large dipoles more than r²SCAN's do, so it probably exaggerates differences between layers. The slab's free faces can set its gap. The melt's height is fixed by an assumed volume for each oxide, which the added thickness mostly repeats.", "note": "This is one small glass. Its step scatters from glass to glass by 0.6 to 1.2 V, depending on the layer, so only the mean of many is a prediction. A state's shares are as the DFT code divides it among the atoms, and another division would give other shares.", "zero_of_the_shifts": "The blank only adds HfO₂ to HfO₂, which should shift nothing, yet its vacuum step lies 0.26 ± 0.05 V from that of the stack with no layer, for an unknown cause. So the zero of these shifts is unsure by about that much, and those from the blank were mostly more negative than the measured ones.", "threshold_shift_of_all_cells_V": {"mean": -0.002, "standard_error": 0.066, "cells": 128, "mean_from_the_stack_with_no_layer": 0.263}, "r2SCAN": {"vacuum_step_hafnia_less_silica_eV": -1.657, "slab_gap_eV": 3.322, "highest_filled_state_shares": {"O": 0.95, "Si": 0.0, "Hf": 0.04, "Ti": 0.01, "Ta": 0.0}, "lowest_empty_state_shares": {"O": 0.18, "Si": 0.01, "Hf": 0.02, "Ti": 0.79, "Ta": 0.01}, "threshold_shift_V": 0.741, "largest_force_left_eV_per_angstrom": 0.105, "dopants": {"Ta": {"effective_coordination_number": 5.44, "oxygen_bond_angstrom": 1.963, "share_of_its_oxygens_on_Si": 0.09, "share_of_its_oxygens_on_Hf": 0.73}, "Ti": {"effective_coordination_number": 4.62, "oxygen_bond_angstrom": 1.886, "share_of_its_oxygens_on_Si": 0.32, "share_of_its_oxygens_on_Hf": 0.52}}, "Si_O_Si_bridges": 43, "oxygens_on_one_Si": 10, "O_O_bonds": 0}, "structure_from_the_learned_potentials": {"cell_angstrom": [10.5, 10.5, 30.0], "elements": "O O O O O O O O O O Si O O Si O Si O Si Si Si O O Si O Si Si O O O O O O O O O Si Si Si Si O O O O Si Si Si Si O O O O O O Si O Si Si Si O Si Si O O O Si O O O O O O O O O Hf O O Hf O O O O Hf Hf O Hf Hf O O O O O O O Hf Hf Hf O O O Hf O O O O Hf O O O O O Hf Hf O O O O Hf O O O Hf Hf O O Hf Hf O O O Hf O Hf O O Hf Hf O Hf O Hf O O O Ti Ti Ti Ti O Ti O O O O O O Ti Ta O O O O O O O O Ta O O", "tags": "1111110101100110011011001100011111101000000011001010110101000101010000002122121222221111211211111221122111122212122222112121221122222111112122111111111111111111111111111", "positions_angstrom": [[5.645, 1.206, 13.39], [1.639, 7.03, 11.922], [8.871, 9.908, 10.886], [1.0, 10.479, 10.867], [9.98, 3.751, 10.711], [4.532, 7.661, 18.276], [4.453, 9.65, 7.181], [8.889, 0.063, 13.453], [8.537, 1.467, 6.733], [9.582, 6.152, 11.599], [2.716, 5.822, 11.877], [7.376, 3.233, 5.42], [0.946, 4.693, 7.421], [5.832, 2.105, 14.735], [5.716, 0.144, 11.008], [6.876, 3.673, 9.343], [5.668, 2.308, 6.945], [4.899, 0.15, 12.411], [1.734, 0.68, 12.131], [7.638, 4.477, 6.46], [7.583, 4.686, 10.409], [6.97, 2.12, 9.824], [7.037, 1.801, 6.205], [3.736, 7.984, 9.24], [8.684, 2.008, 15.797], [10.178, 10.196, 9.974], [4.227, 7.091, 6.834], [0.634, 2.072, 7.013], [2.06, 8.692, 7.315], [10.136, 8.471, 12.663], [4.841, 6.09, 15.79], [3.981, 6.038, 10.899], [7.556, 8.435, 12.75], [1.32, 2.232, 11.948], [6.605, 9.221, 16.925], [10.15, 5.696, 7.445], [0.138, 6.96, 12.56], [1.544, 3.213, 7.751], [5.978, 0.838, 9.592], [6.539, 0.26, 5.828], [0.088, 8.867, 9.147], [5.784, 6.479, 8.81], [7.687, 3.846, 7.959], [4.573, 2.698, 8.07], [6.05, 7.959, 12.522], [4.832, 7.054, 9.98], [0.469, 8.68, 7.565], [9.09, 5.178, 6.32], [5.863, 7.811, 10.93], [5.279, 3.87, 8.985], [5.022, 9.134, 12.982], [10.352, 9.984, 6.789], [3.348, 0.52, 12.135], [8.809, 9.356, 12.405], [9.738, 0.863, 8.92], [1.04, 3.34, 10.826], [5.798, 6.813, 7.203], [9.17, 5.123, 10.411], [4.536, 1.378, 9.026], [9.944, 0.983, 7.319], [3.575, 8.362, 7.651], [5.306, 1.16, 15.959], [6.461, 5.6, 6.374], [1.186, 0.125, 13.548], [6.073, 9.755, 7.044], [5.123, 3.531, 14.43], [9.519, 5.755, 8.938], [6.605, 8.215, 6.892], [3.15, 3.108, 7.41], [6.627, 10.364, 8.46], [1.504, 2.949, 9.338], [10.481, 7.232, 7.048], [4.606, 1.378, 22.763], [8.114, 7.843, 18.659], [1.104, 8.099, 24.153], [1.101, 9.353, 22.57], [1.177, 7.97, 18.685], [6.352, 5.515, 23.052], [2.82, 2.724, 20.358], [1.106, 6.628, 22.765], [6.352, 4.14, 24.523], [8.1, 9.355, 22.57], [9.853, 5.516, 23.053], [4.605, 2.848, 24.154], [7.793, 0.055, 18.905], [1.061, 3.818, 20.431], [0.97, 2.637, 16.602], [9.821, 2.719, 20.672], [8.103, 6.63, 22.762], [9.765, 5.26, 20.89], [4.934, 2.456, 18.973], [1.107, 4.102, 22.573], [4.632, 5.3, 19.043], [6.339, 0.021, 20.962], [2.819, 6.391, 19.185], [1.141, 9.215, 20.43], [3.089, 1.337, 18.788], [2.855, 1.7, 24.58], [2.853, 4.141, 24.531], [9.898, 9.859, 18.168], [8.075, 3.915, 20.502], [9.849, 1.701, 24.58], [2.855, 6.951, 24.58], [6.367, 5.295, 20.887], [0.82, 2.614, 18.676], [6.339, 6.492, 19.187], [9.879, 7.995, 20.564], [6.353, 9.391, 24.528], [8.104, 1.383, 22.754], [4.604, 6.63, 22.761], [2.974, 10.482, 20.917], [9.851, 0.265, 23.053], [4.588, 3.84, 20.474], [6.352, 6.949, 24.579], [9.853, 6.951, 24.579], [4.61, 9.354, 22.568], [4.601, 4.103, 22.572], [2.853, 0.265, 23.053], [8.036, 5.327, 18.96], [1.038, 5.344, 19.117], [1.102, 1.378, 22.77], [4.567, 9.232, 20.443], [4.605, 8.099, 24.152], [2.934, 7.975, 20.496], [2.854, 9.392, 24.522], [8.103, 2.849, 24.149], [9.666, 1.355, 19.112], [6.325, 2.722, 20.98], [8.104, 4.107, 22.567], [6.358, 1.698, 24.577], [8.103, 8.1, 24.154], [9.852, 4.143, 24.524], [6.356, 0.263, 23.052], [2.855, 5.202, 20.915], [1.917, 8.025, 15.966], [9.786, 6.512, 19.149], [8.131, 9.162, 20.372], [6.279, 8.002, 20.482], [1.103, 2.851, 24.157], [1.34, 0.161, 19.029], [2.854, 5.513, 23.057], [9.848, 9.392, 24.525], [9.793, 0.03, 20.833], [4.906, 0.036, 18.852], [10.264, 0.089, 14.672], [4.971, 10.07, 16.784], [3.841, 7.408, 16.525], [6.358, 1.416, 19.598], [3.031, 9.973, 17.399], [8.393, 9.412, 17.114], [7.862, 2.432, 19.114], [0.93, 0.587, 16.247], [10.022, 9.011, 15.864], [1.911, 4.591, 11.29], [2.551, 6.081, 17.138], [4.447, 8.84, 15.595], [4.865, 5.321, 14.181], [1.161, 9.429, 17.201], [0.262, 6.398, 14.083], [3.247, 5.543, 13.388], [7.354, 2.606, 15.133], [1.143, 4.38, 15.707], [8.411, 0.43, 16.059], [10.018, 2.053, 14.844], [10.044, 6.381, 17.052], [2.838, 2.279, 17.124], [0.921, 6.218, 15.882], [5.862, 6.526, 13.249], [9.388, 2.52, 17.174]]}, "structure_after_r2SCAN": {"cell_angstrom": [10.5, 10.5, 30.0], "elements": "O O O O O O O O O O Si O O Si O Si O Si Si Si O O Si O Si Si O O O O O O O O O Si Si Si Si O O O O Si Si Si Si O O O O O O Si O Si Si Si O Si Si O O O Si O O O O O O O O O Hf O O Hf O O O O Hf Hf O Hf Hf O O O O O O O Hf Hf Hf O O O Hf O O O O Hf O O O O O Hf Hf O O O O Hf O O O Hf Hf O O Hf Hf O O O Hf O Hf O O Hf Hf O Hf O Hf O O O Ti Ti Ti Ti O Ti O O O O O O Ti Ta O O O O O O O O Ta O O", "tags": "1111110101100110011011001100011111101000000011001010110101000101010000002122121222221111211211111221122111122212122222112121221122222111112122111111111111111111111111111", "positions_angstrom": [[5.413, 1.295, 13.386], [1.538, 7.104, 11.803], [8.727, 9.901, 10.773], [0.86, 10.517, 10.907], [9.98, 3.79, 10.716], [4.222, 8.014, 18.163], [4.453, 9.65, 7.181], [8.749, 0.191, 13.302], [8.537, 1.467, 6.733], [9.501, 6.208, 11.572], [2.641, 5.921, 11.834], [7.376, 3.233, 5.42], [0.946, 4.693, 7.421], [5.555, 2.274, 14.674], [5.673, 0.179, 11.025], [6.876, 3.673, 9.343], [5.668, 2.308, 6.945], [4.793, 0.171, 12.392], [1.634, 0.712, 12.139], [7.638, 4.477, 6.46], [7.571, 4.689, 10.404], [6.973, 2.118, 9.817], [7.037, 1.801, 6.205], [3.736, 7.984, 9.24], [8.399, 2.222, 15.654], [10.104, 10.18, 9.958], [4.227, 7.091, 6.834], [0.634, 2.072, 7.013], [2.06, 8.692, 7.315], [10.067, 8.602, 12.512], [4.651, 6.334, 15.793], [3.957, 6.085, 10.916], [7.51, 8.471, 12.782], [1.326, 2.283, 11.944], [6.32, 9.47, 16.844], [10.15, 5.696, 7.445], [0.049, 7.084, 12.464], [1.544, 3.213, 7.751], [5.978, 0.838, 9.592], [6.539, 0.26, 5.828], [0.088, 8.867, 9.147], [5.784, 6.479, 8.81], [7.687, 3.846, 7.959], [4.573, 2.698, 8.07], [6.004, 8.001, 12.525], [4.834, 7.064, 9.979], [0.469, 8.68, 7.565], [9.09, 5.178, 6.32], [5.856, 7.835, 10.931], [5.279, 3.87, 8.985], [4.974, 9.167, 12.988], [10.352, 9.984, 6.789], [3.228, 0.441, 12.101], [8.698, 9.429, 12.316], [9.738, 0.863, 8.92], [1.038, 3.381, 10.815], [5.798, 6.813, 7.203], [9.147, 5.142, 10.404], [4.536, 1.378, 9.026], [9.944, 0.983, 7.319], [3.575, 8.362, 7.651], [5.04, 1.414, 15.961], [6.461, 5.6, 6.374], [1.04, 0.254, 13.574], [6.073, 9.755, 7.044], [4.814, 3.677, 14.36], [9.519, 5.755, 8.938], [6.605, 8.215, 6.892], [3.15, 3.108, 7.41], [6.627, 10.364, 8.46], [1.504, 2.949, 9.338], [10.481, 7.232, 7.048], [4.287, 1.732, 22.686], [7.806, 8.184, 18.601], [0.785, 8.453, 24.075], [0.782, 9.707, 22.492], [0.897, 8.326, 18.644], [6.034, 5.868, 22.975], [2.488, 3.086, 20.254], [0.787, 6.982, 22.688], [6.033, 4.494, 24.445], [7.781, 9.709, 22.492], [9.534, 5.87, 22.975], [4.286, 3.201, 24.077], [7.481, 0.391, 18.803], [0.734, 4.164, 20.343], [0.653, 2.926, 16.516], [9.507, 3.053, 20.604], [7.784, 6.984, 22.685], [9.438, 5.601, 20.815], [4.614, 2.806, 18.902], [0.788, 4.456, 22.495], [4.317, 5.666, 18.984], [6.04, 0.382, 20.885], [2.501, 6.752, 19.134], [0.813, 9.588, 20.361], [2.812, 1.658, 18.702], [2.536, 2.054, 24.503], [2.534, 4.495, 24.454], [9.589, 10.163, 18.097], [7.759, 4.254, 20.428], [9.53, 2.055, 24.502], [2.536, 7.305, 24.503], [6.055, 5.651, 20.81], [0.448, 3.021, 18.569], [6.034, 6.836, 19.113], [9.569, 8.347, 20.488], [6.034, 9.745, 24.451], [7.785, 1.737, 22.677], [4.285, 6.984, 22.684], [2.666, 10.847, 20.829], [9.532, 0.619, 22.976], [4.26, 4.189, 20.395], [6.033, 7.303, 24.502], [9.534, 7.305, 24.501], [4.291, 9.708, 22.49], [4.282, 4.456, 22.494], [2.534, 0.619, 22.975], [7.718, 5.666, 18.89], [0.727, 5.727, 19.073], [0.784, 1.732, 22.692], [4.255, 9.592, 20.389], [4.286, 8.453, 24.075], [2.643, 8.335, 20.431], [2.535, 9.746, 24.444], [7.784, 3.203, 24.071], [9.369, 1.698, 19.024], [6.005, 3.076, 20.9], [7.785, 4.461, 22.489], [6.039, 2.052, 24.5], [7.784, 8.454, 24.076], [9.533, 4.497, 24.447], [6.037, 0.616, 22.975], [2.544, 5.554, 20.845], [1.638, 8.344, 15.952], [9.461, 6.852, 19.088], [7.819, 9.52, 20.285], [5.954, 8.36, 20.385], [0.784, 3.205, 24.08], [0.988, 0.556, 18.978], [2.535, 5.867, 22.98], [9.53, 9.746, 24.448], [9.469, 0.371, 20.758], [4.631, 0.371, 18.788], [10.037, 0.317, 14.591], [4.687, 10.311, 16.76], [3.578, 7.651, 16.442], [6.055, 1.767, 19.514], [2.724, 10.331, 17.399], [8.116, 9.684, 17.032], [7.556, 2.787, 19.041], [0.63, 0.877, 16.194], [9.76, 9.268, 15.795], [1.908, 4.63, 11.281], [2.265, 6.38, 17.08], [4.091, 9.142, 15.545], [4.682, 5.491, 14.21], [0.883, 9.74, 17.154], [0.117, 6.635, 14.021], [3.098, 5.765, 13.391], [7.07, 2.827, 15.005], [0.807, 4.702, 15.718], [8.131, 0.641, 15.886], [9.739, 2.292, 14.715], [9.717, 6.728, 17.002], [2.509, 2.604, 17.057], [0.621, 6.543, 15.861], [5.788, 6.574, 13.263], [9.054, 2.713, 17.055]]}, "run_times": ["melt and quench of 2 cells with the learned potential PET-MAD, 64 runs (169 atoms): 2,321 to 8,262 s each on 4 vCPUs (AMD EPYC, Intel Xeon).", "r²SCAN relaxation, 128 runs (169 atoms): 108 to 1,834 s each on 16 vCPUs (AMD EPYC, Intel Xeon).", "HSE06 single point, 4 runs (169 atoms): 456 to 996 s each on 16 vCPUs (AMD EPYC, Intel Xeon)."]}